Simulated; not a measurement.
{"formula": "SrCaZnSbAs", "space_group": "Cmc2_1", "property": "spin–orbit splittings at the band edges", "method": {"name": "r²SCAN with spin–orbit coupling", "program": "dft", "known_error": "In our tests on 11 semiconductors with no atom heavier than tellurium, r²SCAN's split-off energies were typically 5% under the measured ones (in Carrier and Wei, arXiv:cond-mat/0403409), while its gaps are usually too narrow, and its spin splittings have had only one test against measurement (Sakano et al., arXiv:1205.3005)."}, "notes": ["The bands, and so the gap, were made self-consistent with spin–orbit coupling, with no atom moved.", "Coordinates of k are in the reciprocal axes of the conventional cell.", "The remaining notes are on the crystal's structure and ground state.", "Without spin–orbit coupling, a narrow gap in r²SCAN+rVV10 of a compound of Sb, Te, Hg or Tl can be too wide as well as too narrow.", "With spin–orbit coupling a gap in r²SCAN+rVV10 is usually too narrow, so it needn't be nearer the real one than the gap without."], "structure": {"cell": {"a": 4.376, "b": 16.015, "c": 7.867}, "sites": [["Sr", "4a", 0, 0.0389, 0], ["Ca", "4a", 0, 0.2174, 0.3626], ["Zn", "4a", 0, 0.4057, 0.1552], ["Sb", "4a", 0, 0.4266, 0.7979], ["As", "4a", 0, 0.1714, 0.7247]], "relaxed_in": "r²SCAN+rVV10", "starting_structure": "a calculated one from the Open Quantum Materials Database"}, "values": {"r²SCAN_gap_without_the_coupling_eV": 0.7, "r²SCAN_gap_with_the_coupling_eV": 0.59, "valence_top_at": "near k = (0, 0.02, 0)", "conduction_bottom_at": "near k = (0, 0.02, 0)", "valence_spin_splitting_meV": 4, "valence_spin_splitting_coefficient_α_eV_Å": 0.23, "conduction_spin_splitting_meV": 7, "conduction_spin_splitting_coefficient_α_eV_Å": 0.46}, "ground_state": {"method": "r²SCAN+rVV10", "program": "dft", "energy_above_hull_meV_per_atom": 73, "magnetic_order": "none"}, "notes_on_the_results": {"notes": ["Without the coupling, neither edge is a threefold level that lies clear of the other bands, so no split-off energy is given.", "Spins at the valence edge: the band's two branches lie 3.8 meV apart. The edge lies 0.008 Å⁻¹ from Γ, where time reversal makes them meet, and under 1 meV higher than the band there. Near Γ they part by 2αk, with a linear coefficient α of 0.23 eV Å along [0 1 0], 0.10 along [1 0 0], and next to nothing at right angles to both. The spins turn the opposite way to k as k goes round the point, in Dresselhaus's pattern. Their component along any one axis makes up at most 81% of their squared length, with each direction of k weighted by its splitting squared. Rashba's pattern makes up 11% of the spins' squared length, with the same weights.", "Spins at the conduction edge: the band's two branches lie 7.5 meV apart. The edge lies 0.008 Å⁻¹ from Γ, where time reversal makes them meet, and 1.6 meV lower than the band there. Near Γ they part by 2αk, with a linear coefficient α of 0.46 eV Å along [0 1 0], 0.21 along [1 0 0], and next to nothing at right angles to both. The spins circle round the point at right angles to k, in Rashba's pattern. Their component along any one axis makes up at most 82% of their squared length, with each direction of k weighted by its splitting squared. Rashba's pattern makes up 88% of the spins' squared length, with the same weights."]}, "run_times": {"this_property": ["r²SCAN single point, 2 runs (10 atoms): 17 s (40 k-points) and 28 s (160 k-points) on 4 vCPUs (Intel Xeon).", "r²SCAN single point with band energies (10 atoms, 80 k-points, bands at 83 k-points): 26 s on 16 vCPUs (Intel Xeon).", "r²SCAN single point with band energies (10 atoms, 80 k-points, bands at 4 k-points): 18 s on 4 vCPUs (Intel Xeon).", "r²SCAN+SOC single point with band energies (10 atoms, 48 k-points, with a search for the band edges over many further k-points): 95 s on 16 vCPUs (Intel Xeon).", "Together these used 36 vCPU-minutes."]}}